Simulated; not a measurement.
{"formula": "La5Pd2In", "space_group": "I4/mcm", "property": "magnetic ground state among collinear orders", "method": {"name": "r²SCAN", "program": "dft", "known_error": "On metals with no moment on V to Ni or in an f shell in our tests, it told rightly whether a magnet has a net moment or is an antiferromagnet in 4 of 7, gave moments to 7 of 18 that have no magnetic order, and made weak magnets' moments several times too large. Its competing phases and elements may have used any of our builds. Put on one zero, their energies agreed within 0.13 meV per atom in nine of ten, but about one magnetic run in fifty ended in another state."}, "notes": ["The moments are spins alone, and a site's is that within a sphere whose radius is about 0.4 of its atom's shortest bond.", "A label such as La1 counts that element's sites, in the structure's order."], "caution": "Some of these results are doubtful; see the notes after them.", "values": {"magnetic_order": "ferromagnetic", "kind_of_order_is_decided_in_this_method": false, "net_moment_μB_per_formula_unit": 0.52, "magnetisation_T": 0.025, "site_moments_μB": {"La1": -0.06, "La2": 0.05}, "spin_polarisation_at_fermi_level_percent": -3, "list_of_orders": [{"order": "parallel spins", "energy_meV_per_magnetic_atom": 0}, {"order": "no moments", "energy_meV_per_magnetic_atom": 1.1}]}, "structure": {"cell": {"a": 8.266, "c": 14.04}, "sites": [["La", "4c", 0, 0, 0], ["La", "16l", 0.1587, 0.6587, 0.1409], ["Pd", "8h", 0.3681, 0.8681, 0], ["In", "4a", 0, 0, 0.25]], "relaxed_in": "r²SCAN", "starting_structure": "a calculated one from the Alexandria database"}, "ground_state": {"method": "r²SCAN", "program": "dft", "energy_above_hull_meV_per_atom": 17}, "notes_on_the_results": {"notes": ["By their coarse meshes of k-points, the list's energies can be several meV off.", "The polarisation is averaged over about 0.1 eV, and is negative since it favours the minority spin.", "The magnetic order is undecided, since the lowest states are too close to rank with confidence. One of them has no moments, and the values are for another. DFT often gives a metal weak moments that the real one lacks, so this one's may not be real.", "This is the lowest state found from eight collinear starts. The list's distances and energies, per La, are from rougher runs with fewer k-points, on the structure relaxed from parallel spins. With the full k-points, and relaxed only where that promised a gain, the best other state lies 0.9 meV per La higher."]}}